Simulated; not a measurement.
{"pair": "Rh–Xe", "atomic_numbers": [45, 54], "series": ["Short-range repulsion between Rh and another atom", "Short-range repulsion between Xe and another atom"], "about": "The energy of two neutral atoms as they're pushed together, over that of the separate atoms in the same method. It sets how an ion scatters and slows in plasma etching, sputtering and implantation. Each value is that of the lowest electronic state found with the nuclei at rest. A real collision can be too fast to stay in that state, and can eject electrons, and in a solid the neighbours change the last few eV.", "method": "All-electron calculations in PySCF, spin-unrestricted, with scalar relativity (spin-free X2C), Gaussian nuclei, density fitting and no spin–orbit coupling. The basis is Dyall's uncontracted all-electron triple-zeta one, to which we added even-tempered diffuse functions, and d and f functions in its gaps. It has no counterpoise correction. Of the functionals, r²SCAN is the main one, and only ωB97M-V has a term for dispersion.", "search": "At each distance r²SCAN searched the spins and the numbers of filled σ, π, δ and φ orbitals, in the like double-zeta basis, with real orbitals and the symmetry C2v. It moved one electron at a time, tried the neighbouring distances' configurations and orbitals, and tried opposite spins on the two atoms. The other methods ranked up to twelve of its configurations within 2 eV of its lowest, in that basis. Its own lowest few and each of theirs were then run in the triple-zeta basis, where each method gives its lowest. They all start from r²SCAN's orbitals, so they can miss a state that it puts higher or lacks, as where Hartree–Fock would part the two spins further, or slide into another of the same symmetry. No solution's stability was tested, so one may be a saddle point, and too high. For each free atom, up to eight within 2 eV were run in every method. A d-block atom was also run from every high-spin filling of its s and d orbitals, and of their hybrids. Under about 100 eV, Hartree–Fock then made a like search of its own for the pair, and gives the lower of its two results. MP2 and CCSD(T) weren't run on that search's states.", "correlated_methods": "CCSD(T) is unrestricted MP2 in the triple-zeta basis, plus the difference between CCSD(T) and MP2 in the double-zeta one, without its highest empty orbitals. For the pair it's the lowest over the configurations that are lowest in r²SCAN, ωB97M-V or MP2. A run with an amplitude over 0.6 has broken down, and isn't counted, for the pair or for an atom. CCSD(T) also needs the same Hartree–Fock determinant in both bases. So under 100 eV it isn't given where a jump in the difference between their MP2 correlation energies suggests otherwise, as at about 0.2% of points. MP2 and CCSD(T) correlate the outer 35 of the 99 electrons, and are given only at distances where a gap still lies between those and the rest. In MP2 tests of four heavy pairs that freeze shallow shells, that raised the repulsion by up to 4% at 20 to 110 eV, and by up to 16% at a few eV.", "formulas": "ZBL, Kr–C and Molière aren't calculations of this pair. They're the general screened Coulomb formulas that simulators of sputtering and implantation use, with the last two on Firsov's screening length, as in SDTrimSP's manual (Mutzke et al., report IPP 2019-02).", "numerical_checks": "A sample of 89 pairs was searched again, about twice as widely. Atoms with open d shells are the hardest to search, and there is one such atom in 39 of those pairs, and two in 14. Of the sample's 1845 distances, the second search was over 0.05 eV lower at 5 (at worst by 0.08 eV, for Mg–La at 2.2 Å, or 4% of its energy of 2.11 eV), and the first at 4 (at worst by 0.12 eV, for Br–Zr at 2 Å, or 7.1% of its energy of -1.67 eV). At 24 test geometries of 12 pairs, a much finer grid, exact integrals on the same density, and dropping fewer nearly dependent functions each moved r²SCAN's repulsion by at most 0.004 eV, and at most 0.7%.", "lab_check": "This sort of pair hasn't been checked against measurements, which we have only for pairs of noble gases. Pairs of noble gases missed our check against 26 curves of 14 pairs, which were fitted to the scattering of fast beams between 1954 and 1974, and mostly come from one review (Leonas, Sov. Phys. Usp. 15, 266 (1973)). At the middles of those curves, from 0.4 to 78 eV, r²SCAN's closest approach is off by a mean 5.4% (the mark was 5%, the signed mean is +3.7% and the worst 13%), CCSD(T)'s by 5.4% and the ZBL formula's by 9.7%. In its changes between pairs, of a mean 0.61 Å, r²SCAN is off by 21% (the mark was a third), with the right sign in 219 of the 222 over 0.1 Å.", "free_atoms_in_r²SCAN": {"Rh": {"spin": 3, "highest_filled_level_eV": -4.94, "spin_in_other_methods": {"LDA": 1, "MP2": 1}}, "Xe": {"spin": 0, "highest_filled_level_eV": -8.59}}, "energies_eV": [{"distance_Å": 0.35, "r²SCAN": 9052.4, "LDA": 9025.9, "PBE0": 9046.6, "ωB97M-V": 9052.0, "Hartree–Fock": 9069.0, "MP2": 9062.5, "CCSD(T)": 9064.5, "ZBL": 9365.7, "Kr–C": 8668.4, "Molière": 9782.1}, {"distance_Å": 0.4, "r²SCAN": 6265.1, "LDA": 6243.7, "PBE0": 6261.3, "ωB97M-V": 6265.5, "Hartree–Fock": 6280.5, "MP2": 6274.5, "CCSD(T)": 6276.3, "ZBL": 6461.5, "Kr–C": 5941.0, "Molière": 7010.8}, {"distance_Å": 0.45, "r²SCAN": 4535.8, "LDA": 4517.7, "PBE0": 4533.3, "ωB97M-V": 4536.9, "Hartree–Fock": 4552.2, "MP2": 4544.5, "CCSD(T)": 4546.8, "ZBL": 4583.7, "Kr–C": 4180.7, "Molière": 5132.7}, {"distance_Å": 0.5, "r²SCAN": 3371.0, "LDA": 3354.7, "PBE0": 3369.3, "ωB97M-V": 3372.6, "Hartree–Fock": 3389.8, "MP2": 3378.4, "CCSD(T)": 3381.7, "ZBL": 3325.7, "Kr–C": 3007.1, "Molière": 3816.9}, {"distance_Å": 0.6, "r²SCAN": 1917.8, "LDA": 1904.0, "PBE0": 1916.4, "ωB97M-V": 1919.3, "Hartree–Fock": 1935.8, "MP2": 1922.3, "CCSD(T)": 1925.1, "ZBL": 1845.2, "Kr–C": 1639.2, "Molière": 2182.0}, {"distance_Å": 0.7, "r²SCAN": 1109.7, "LDA": 1099.1, "PBE0": 1109.3, "ωB97M-V": 1111.7, "Hartree–Fock": 1125.2, "MP2": 1110.7, "CCSD(T)": 1114.9, "ZBL": 1079.1, "Kr–C": 942.3, "Molière": 1286.4}, {"distance_Å": 0.8, "r²SCAN": 675.2, "LDA": 667.3, "PBE0": 675.1, "ωB97M-V": 676.8, "Hartree–Fock": 687.6, "MP2": 676.2, "CCSD(T)": 679.2, "ZBL": 656.3, "Kr–C": 562.9, "Molière": 774.9}, {"distance_Å": 0.9, "r²SCAN": 429.5, "LDA": 423.2, "PBE0": 429.6, "ωB97M-V": 430.9, "Hartree–Fock": 439.5, "MP2": 430.5, "CCSD(T)": 432.7, "ZBL": 411.7, "Kr–C": 345.8, "Molière": 474.3}, {"distance_Å": 1.0, "r²SCAN": 276.2, "LDA": 270.8, "PBE0": 276.3, "ωB97M-V": 277.5, "Hartree–Fock": 285.8, "MP2": 276.2, "CCSD(T)": 278.7, "ZBL": 265.1, "Kr–C": 216.9, "Molière": 294.0}, {"distance_Å": 1.1, "r²SCAN": 176.7, "LDA": 172.4, "PBE0": 176.9, "ωB97M-V": 177.8, "Hartree–Fock": 184.5, "MP2": 176.3, "CCSD(T)": 178.4, "ZBL": 174.5, "Kr–C": 138.2, "Molière": 184.0}, {"distance_Å": 1.2, "r²SCAN": 113.7, "LDA": 110.1, "PBE0": 113.8, "ωB97M-V": 114.4, "Hartree–Fock": 120.0, "MP2": 113.0, "CCSD(T)": 114.8, "ZBL": 117.3, "Kr–C": 89.06, "Molière": 116.2}, {"distance_Å": 1.3, "r²SCAN": 73.88, "LDA": 70.67, "PBE0": 73.95, "ωB97M-V": 74.41, "Hartree–Fock": 79.22, "MP2": 72.91, "CCSD(T)": 74.6, "ZBL": 80.25, "Kr–C": 57.95, "Molière": 73.86}, {"distance_Å": 1.4, "r²SCAN": 47.72, "LDA": 44.91, "PBE0": 47.79, "ωB97M-V": 48.2, "Hartree–Fock": 52.76, "MP2": 46.64, "CCSD(T)": 48.18, "ZBL": 55.84, "Kr–C": 37.98, "Molière": 47.23}, {"distance_Å": 1.5, "r²SCAN": 30.89, "LDA": 28.38, "PBE0": 30.97, "ωB97M-V": 31.26, "Hartree–Fock": 35.45, "MP2": 29.81, "CCSD(T)": 31.19, "ZBL": 39.45, "Kr–C": 25.05, "Molière": 30.36}, {"distance_Å": 1.6, "r²SCAN": 19.96, "LDA": 17.67, "PBE0": 20.03, "ωB97M-V": 20.23, "Hartree–Fock": 24.11, "MP2": 18.93, "CCSD(T)": 20.16, "ZBL": 28.26, "Kr–C": 16.6, "Molière": 19.6}, {"distance_Å": 1.8, "r²SCAN": 8.112, "LDA": 6.189, "PBE0": 8.099, "ωB97M-V": 8.084, "Hartree–Fock": 11.1, "MP2": 7.179, "CCSD(T)": 8.117, "ZBL": 15.03, "Kr–C": 7.384, "Molière": 8.264}, {"distance_Å": 2.0, "r²SCAN": 2.739, "LDA": 1.238, "PBE0": 2.72, "ωB97M-V": 2.578, "Hartree–Fock": 5.364, "MP2": 1.865, "CCSD(T)": 2.684, "ZBL": 8.31, "Kr–C": 3.328, "Molière": 3.528}, {"distance_Å": 2.2, "r²SCAN": 0.641, "LDA": -0.678, "PBE0": 0.603, "ωB97M-V": 0.351, "Hartree–Fock": 2.941, "MP2": -0.169, "CCSD(T)": 0.528, "ZBL": 4.735, "Kr–C": 1.515, "Molière": 1.521}, {"distance_Å": 2.4, "r²SCAN": -0.01, "LDA": -1.188, "PBE0": -0.074, "ωB97M-V": -0.413, "Hartree–Fock": 1.646, "MP2": -0.754, "ZBL": 2.76, "Kr–C": 0.696, "Molière": 0.661}, {"distance_Å": 2.6, "r²SCAN": -0.076, "LDA": -1.136, "PBE0": -0.169, "ωB97M-V": -0.571, "Hartree–Fock": 0.906, "MP2": -0.759, "CCSD(T)": -0.269, "ZBL": 1.636, "Kr–C": 0.322, "Molière": 0.29}], "closest_approach": {"about": "The turning point of a head-on collision with that energy in the centre-of-mass frame, by interpolating each method's energies.", "values": [{"energy_eV": 1, "distance_Å": {"r²SCAN": 2.147, "LDA": 2.017, "PBE0": 2.142, "ωB97M-V": 2.117, "Hartree–Fock": 2.567, "MP2": 2.061, "CCSD(T)": 2.128, "ZBL": 2.793, "Kr–C": 2.307, "Molière": 2.3}, "formulas'_errors_in_%_of_r²SCAN's_distance": {"ZBL": 30.1, "Kr–C": 7.5, "Molière": 7.2}, "of_the_methods_but_Hartree–Fock": {"spread_in_%_of_r²SCAN's_distance": 6.1, "against_ZBL": "all stop the atoms closer together"}}, {"energy_eV": 3, "distance_Å": {"r²SCAN": 1.985, "LDA": 1.906, "PBE0": 1.984, "ωB97M-V": 1.976, "Hartree–Fock": 2.193, "MP2": 1.939, "CCSD(T)": 1.982, "ZBL": 2.369, "Kr–C": 2.026, "Molière": 2.038}, "formulas'_errors_in_%_of_r²SCAN's_distance": {"ZBL": 19.3, "Kr–C": 2.1, "Molière": 2.7}, "of_the_methods_but_Hartree–Fock": {"spread_in_%_of_r²SCAN's_distance": 4.0, "against_ZBL": "all stop the atoms closer together"}}, {"energy_eV": 10, "distance_Å": {"r²SCAN": 1.756, "LDA": 1.713, "PBE0": 1.756, "ωB97M-V": 1.756, "Hartree–Fock": 1.828, "MP2": 1.736, "CCSD(T)": 1.756, "ZBL": 1.936, "Kr–C": 1.725, "Molière": 1.756}, "formulas'_errors_in_%_of_r²SCAN's_distance": {"ZBL": 10.3, "Kr–C": -1.8, "Molière": 0.0}, "of_the_methods_but_Hartree–Fock": {"spread_in_%_of_r²SCAN's_distance": 2.5, "against_ZBL": "all stop the atoms closer together"}}, {"energy_eV": 30, "distance_Å": {"r²SCAN": 1.507, "LDA": 1.488, "PBE0": 1.507, "ωB97M-V": 1.51, "Hartree–Fock": 1.543, "MP2": 1.499, "CCSD(T)": 1.509, "ZBL": 1.582, "Kr–C": 1.457, "Molière": 1.503}, "formulas'_errors_in_%_of_r²SCAN's_distance": {"ZBL": 5.0, "Kr–C": -3.3, "Molière": -0.3}, "of_the_methods_but_Hartree–Fock": {"spread_in_%_of_r²SCAN's_distance": 1.4, "against_ZBL": "all stop the atoms closer together"}}, {"energy_eV": 100, "distance_Å": {"r²SCAN": 1.23, "LDA": 1.222, "PBE0": 1.23, "ωB97M-V": 1.231, "Hartree–Fock": 1.244, "MP2": 1.228, "CCSD(T)": 1.232, "ZBL": 1.241, "Kr–C": 1.173, "Molière": 1.233}, "formulas'_errors_in_%_of_r²SCAN's_distance": {"ZBL": 1.0, "Kr–C": -4.6, "Molière": 0.3}, "of_the_methods_but_Hartree–Fock": {"spread_in_%_of_r²SCAN's_distance": 0.8, "against_ZBL": "all stop the atoms closer together"}}, {"energy_eV": 300, "distance_Å": {"r²SCAN": 0.981, "LDA": 0.977, "PBE0": 0.981, "ωB97M-V": 0.982, "Hartree–Fock": 0.989, "MP2": 0.981, "CCSD(T)": 0.983, "ZBL": 0.971, "Kr–C": 0.93, "Molière": 0.996}, "formulas'_errors_in_%_of_r²SCAN's_distance": {"ZBL": -1.0, "Kr–C": -5.2, "Molière": 1.5}, "of_the_methods_but_Hartree–Fock": {"spread_in_%_of_r²SCAN's_distance": 0.6, "against_ZBL": "all stop the atoms farther apart"}}, {"energy_eV": 1000, "distance_Å": {"r²SCAN": 0.72, "LDA": 0.718, "PBE0": 0.72, "ωB97M-V": 0.721, "Hartree–Fock": 0.723, "MP2": 0.72, "CCSD(T)": 0.721, "ZBL": 0.715, "Kr–C": 0.689, "Molière": 0.749}, "formulas'_errors_in_%_of_r²SCAN's_distance": {"ZBL": -0.7, "Kr–C": -4.3, "Molière": 4.0}, "of_the_methods_but_Hartree–Fock": {"spread_in_%_of_r²SCAN's_distance": 0.4, "against_ZBL": "all stop the atoms farther apart"}}, {"energy_eV": 3000, "distance_Å": {"r²SCAN": 0.52, "LDA": 0.519, "PBE0": 0.52, "ωB97M-V": 0.52, "Hartree–Fock": 0.521, "MP2": 0.52, "CCSD(T)": 0.521, "ZBL": 0.517, "Kr–C": 0.5, "Molière": 0.542}, "formulas'_errors_in_%_of_r²SCAN's_distance": {"ZBL": -0.6, "Kr–C": -3.8, "Molière": 4.3}, "of_the_methods_but_Hartree–Fock": {"spread_in_%_of_r²SCAN's_distance": 0.3, "against_ZBL": "all stop the atoms farther apart"}}]}, "momentum_transfer_cross_section": {"about": "The classical scattering integral of 1 − cos θ over the impact area, at that energy in the centre-of-mass frame, by our own quadrature. A calculated curve counts only where it's positive, so the pair's attraction is left out. The nuclear stopping is the energy that the moving atom loses to one at rest, integrated over the impact area, and so is that area times half its loss in a head-on collision. It's for the elements' mean masses, and leaves out electronic stopping.", "values": [{"energy_eV": 100, "area_Å²": {"r²SCAN": 5.4, "LDA": 5.33, "PBE0": 5.4, "ωB97M-V": 5.42, "MP2": 5.38, "CCSD(T)": 5.42, "ZBL": 5.59, "Kr–C": 4.93, "Molière": 5.37}, "formulas'_errors_in_%_of_r²SCAN's_area": {"ZBL": 3.5, "Kr–C": -8.7, "Molière": -0.5}, "nuclear_stopping": {"Rh on Xe": {"energy_in_the_laboratory_eV": 178, "eV_Å²": {"r²SCAN": 475.0, "ZBL": 491.0}}, "Xe on Rh": {"energy_in_the_laboratory_eV": 228, "eV_Å²": {"r²SCAN": 605.0, "ZBL": 627.0}}}}, {"energy_eV": 300, "area_Å²": {"r²SCAN": 3.54, "LDA": 3.51, "PBE0": 3.54, "ωB97M-V": 3.55, "MP2": 3.54, "CCSD(T)": 3.55, "ZBL": 3.49, "Kr–C": 3.18, "Molière": 3.6}, "formulas'_errors_in_%_of_r²SCAN's_area": {"ZBL": -1.4, "Kr–C": -10.1, "Molière": 1.6}, "nuclear_stopping": {"Rh on Xe": {"energy_in_the_laboratory_eV": 535, "eV_Å²": {"r²SCAN": 933.0, "ZBL": 920.0}}, "Xe on Rh": {"energy_in_the_laboratory_eV": 683, "eV_Å²": {"r²SCAN": 1190.0, "ZBL": 1170.0}}}}, {"energy_eV": 1000, "area_Å²": {"r²SCAN": 2.0, "LDA": 1.98, "PBE0": 2.0, "ωB97M-V": 2.0, "MP2": 2.0, "CCSD(T)": 2.0, "ZBL": 1.95, "Kr–C": 1.81, "Molière": 2.12}, "formulas'_errors_in_%_of_r²SCAN's_area": {"ZBL": -2.2, "Kr–C": -9.3, "Molière": 6.4}, "nuclear_stopping": {"Rh on Xe": {"energy_in_the_laboratory_eV": 1784, "eV_Å²": {"r²SCAN": 1750.0, "ZBL": 1720.0}}, "Xe on Rh": {"energy_in_the_laboratory_eV": 2276, "eV_Å²": {"r²SCAN": 2240.0, "ZBL": 2190.0}}}}, {"energy_eV": 3000, "area_Å²": {"r²SCAN": 1.08, "LDA": 1.08, "PBE0": 1.08, "ωB97M-V": 1.08, "MP2": 1.09, "CCSD(T)": 1.09, "ZBL": 1.06, "Kr–C": 0.991, "Molière": 1.18}, "formulas'_errors_in_%_of_r²SCAN's_area": {"ZBL": -2.1, "Kr–C": -8.5, "Molière": 8.5}, "nuclear_stopping": {"Rh on Xe": {"energy_in_the_laboratory_eV": 5351, "eV_Å²": {"r²SCAN": 2860.0, "ZBL": 2800.0}}, "Xe on Rh": {"energy_in_the_laboratory_eV": 6828, "eV_Å²": {"r²SCAN": 3640.0, "ZBL": 3570.0}}}}]}, "electronic_states": {"about": "In r²SCAN. The screening is the energy as a share of the bare nuclei's repulsion. The spin is the excess of electrons with one spin over those with the other, or 2S. Where S² is well over S(S + 1), the determinant mixes several spin states, and its spin needn't be the true ground state's. Other methods' spins are given where their lowest configuration's differs. A dipole is positive if the second atom's end is. The next configuration's energy is over the lowest's, and is given only where one that was run lies within 1 eV. It has to differ in its numbers of σ, π, δ or φ electrons, or of doubly filled orbitals.", "values": [{"distance_Å": 0.35, "screening": 0.0905, "electrons": "36 σ, 39 π, 20 δ, 4 φ", "spin": 1, "S²": 0.77, "highest_filled_level_eV": -3.95, "dipole_D": -3.52, "spin_in_other_methods": {"Hartree–Fock": 3}, "next_configuration_eV": 0.38, "starts_tried": 17}, {"distance_Å": 0.4, "screening": 0.0716, "electrons": "36 σ, 39 π, 20 δ, 4 φ", "spin": 1, "S²": 0.76, "highest_filled_level_eV": -4.03, "dipole_D": -4.02, "spin_in_other_methods": {"Hartree–Fock": 3}, "next_configuration_eV": 0.25, "starts_tried": 11}, {"distance_Å": 0.45, "screening": 0.0583, "electrons": "36 σ, 39 π, 20 δ, 4 φ", "spin": 1, "S²": 0.75, "highest_filled_level_eV": -4.22, "dipole_D": -4.32, "spin_in_other_methods": {"Hartree–Fock": 3}, "next_configuration_eV": 0.66, "starts_tried": 16}, {"distance_Å": 0.5, "screening": 0.0482, "electrons": "36 σ, 40 π, 20 δ, 3 φ", "spin": 1, "S²": 0.75, "highest_filled_level_eV": -4.25, "dipole_D": -3.94, "starts_tried": 20}, {"distance_Å": 0.6, "screening": 0.0329, "electrons": "38 σ, 40 π, 20 δ, 1 φ", "spin": 1, "S²": 0.75, "highest_filled_level_eV": -4.35, "dipole_D": 2.63, "next_configuration_eV": 0.59, "starts_tried": 22}, {"distance_Å": 0.7, "screening": 0.0222, "electrons": "38 σ, 44 π, 17 δ", "spin": 1, "S²": 0.76, "highest_filled_level_eV": -3.02, "dipole_D": 1.09, "next_configuration_eV": 0.53, "starts_tried": 23}, {"distance_Å": 0.8, "screening": 0.0154, "electrons": "39 σ, 44 π, 16 δ", "spin": 1, "S²": 0.76, "highest_filled_level_eV": -1.8, "dipole_D": 2.33, "next_configuration_eV": 0.02, "starts_tried": 10}, {"distance_Å": 0.9, "screening": 0.011, "electrons": "39 σ, 44 π, 16 δ", "spin": 1, "S²": 0.75, "highest_filled_level_eV": -1.89, "dipole_D": -3.44, "starts_tried": 8}, {"distance_Å": 1.0, "screening": 0.00789, "electrons": "39 σ, 44 π, 16 δ", "spin": 1, "S²": 0.75, "highest_filled_level_eV": -3.46, "dipole_D": 1.79, "starts_tried": 6}, {"distance_Å": 1.1, "screening": 0.00556, "electrons": "39 σ, 44 π, 16 δ", "spin": 1, "S²": 0.75, "highest_filled_level_eV": -4.76, "dipole_D": 1.15, "starts_tried": 6}, {"distance_Å": 1.2, "screening": 0.0039, "electrons": "39 σ, 44 π, 16 δ", "spin": 1, "S²": 0.75, "highest_filled_level_eV": -5.58, "dipole_D": 0.13, "starts_tried": 6}, {"distance_Å": 1.3, "screening": 0.00274, "electrons": "40 σ, 43 π, 16 δ", "spin": 1, "S²": 0.75, "highest_filled_level_eV": -5.58, "dipole_D": -0.39, "next_configuration_eV": 0.09, "starts_tried": 8}, {"distance_Å": 1.4, "screening": 0.00191, "electrons": "40 σ, 43 π, 16 δ", "spin": 1, "S²": 0.75, "highest_filled_level_eV": -5.29, "dipole_D": -0.77, "next_configuration_eV": 0.89, "starts_tried": 8}, {"distance_Å": 1.5, "screening": 0.00132, "electrons": "40 σ, 43 π, 16 δ", "spin": 1, "S²": 0.75, "highest_filled_level_eV": -5.12, "dipole_D": -0.9, "starts_tried": 10}, {"distance_Å": 1.6, "screening": 0.000913, "electrons": "40 σ, 43 π, 16 δ", "spin": 1, "S²": 0.75, "highest_filled_level_eV": -5.02, "dipole_D": -0.88, "next_configuration_eV": 0.72, "starts_tried": 13}, {"distance_Å": 1.8, "screening": 0.000417, "electrons": "40 σ, 44 π, 15 δ", "spin": 1, "S²": 0.75, "highest_filled_level_eV": -5.24, "dipole_D": -1.43, "next_configuration_eV": 0.0, "starts_tried": 17}, {"distance_Å": 2.0, "screening": 0.000157, "electrons": "40 σ, 44 π, 15 δ", "spin": 1, "S²": 0.75, "highest_filled_level_eV": -4.85, "dipole_D": -0.95, "next_configuration_eV": 0.34, "starts_tried": 13}, {"distance_Å": 2.2, "screening": 4.03e-05, "electrons": "40 σ, 44 π, 15 δ", "spin": 1, "S²": 0.75, "highest_filled_level_eV": -4.29, "dipole_D": -0.45, "next_configuration_eV": 0.41, "starts_tried": 15}, {"distance_Å": 2.4, "screening": -6.64e-07, "electrons": "40 σ, 44 π, 15 δ", "spin": 1, "S²": 0.76, "highest_filled_level_eV": -3.88, "dipole_D": -0.03, "spin_in_other_methods": {"Hartree–Fock": 3}, "next_configuration_eV": 0.35, "starts_tried": 19}, {"distance_Å": 2.6, "screening": -5.62e-06, "electrons": "40 σ, 44 π, 15 δ", "spin": 1, "S²": 0.78, "highest_filled_level_eV": -3.59, "dipole_D": 0.31, "spin_in_other_methods": {"Hartree–Fock": 3}, "next_configuration_eV": 0.22, "starts_tried": 18}]}, "convergence_with_the_basis": [{"distance_Å": 0.5, "r²SCAN_eV": {"double_zeta": 3415.3, "triple_zeta": 3371.0, "quadruple_zeta": 3350.8}, "triple_over_quadruple_in_%": 0.6}, {"distance_Å": 1.0, "r²SCAN_eV": {"double_zeta": 281.0, "triple_zeta": 276.2, "quadruple_zeta": 275.0}, "triple_over_quadruple_in_%": 0.4}, {"distance_Å": 1.5, "r²SCAN_eV": {"double_zeta": 31.74, "triple_zeta": 30.89, "quadruple_zeta": 30.7}, "triple_over_quadruple_in_%": 0.6}, {"distance_Å": 2.0, "r²SCAN_eV": {"double_zeta": 2.806, "triple_zeta": 2.739, "quadruple_zeta": 2.694}, "triple_over_quadruple_in_%": 1.7}], "against_VASP": {"about": "How close VASP's PAW files can come. These are other runs than those above: r²SCAN without spin and with Fermi smearing of 0.3 eV, for the pair and its atoms, so that both codes treat spin and occupations alike. The values are free energies. VASP had its PBE-made files, a cubic box of 11 Å and the stated cutoff. Its error is against PySCF with all electrons, and includes those of its frozen cores, its overlapping spheres, its cutoff and its box, and that of PySCF's basis. The box's reached 3.5% in tests with Cs, at 3 eV. VASP's error is given as a percentage only where the all-electron repulsion is over 3 eV. A null is a run that didn't converge or finish, as VASP's may not where its spheres overlap far.", "values": [{"distance_Å": 1.1, "all_electrons_eV": 176.5, "VASP_eV": {"Rh and Xe at 400 eV": 178.4, "Rh_pv and Xe at 400 eV": 236.0, "Rh_sv_GW and Xe_sv_GW at 900 eV": 188.1}, "error_in_%": {"Rh and Xe at 400 eV": 1.1, "Rh_pv and Xe at 400 eV": 33.7, "Rh_sv_GW and Xe_sv_GW at 900 eV": 6.6}}, {"distance_Å": 1.2, "all_electrons_eV": 113.3, "VASP_eV": {"Rh and Xe at 400 eV": 124.8, "Rh_pv and Xe at 400 eV": 157.2, "Rh_sv_GW and Xe_sv_GW at 900 eV": 121.3}, "error_in_%": {"Rh and Xe at 400 eV": 10.1, "Rh_pv and Xe at 400 eV": 38.7, "Rh_sv_GW and Xe_sv_GW at 900 eV": 7.0}}, {"distance_Å": 1.3, "all_electrons_eV": 73.13, "VASP_eV": {"Rh and Xe at 400 eV": 85.67, "Rh_pv and Xe at 400 eV": 103.1, "Rh_sv_GW and Xe_sv_GW at 900 eV": 78.16}, "error_in_%": {"Rh and Xe at 400 eV": 17.2, "Rh_pv and Xe at 400 eV": 40.9, "Rh_sv_GW and Xe_sv_GW at 900 eV": 6.9}}, {"distance_Å": 1.4, "all_electrons_eV": 47.07, "VASP_eV": {"Rh and Xe at 400 eV": 57.7, "Rh_pv and Xe at 400 eV": 66.55, "Rh_sv_GW and Xe_sv_GW at 900 eV": 49.65}, "error_in_%": {"Rh and Xe at 400 eV": 22.6, "Rh_pv and Xe at 400 eV": 41.4, "Rh_sv_GW and Xe_sv_GW at 900 eV": 5.5}}, {"distance_Å": 1.5, "all_electrons_eV": 30.25, "VASP_eV": {"Rh and Xe at 400 eV": 38.11, "Rh_pv and Xe at 400 eV": 42.27, "Rh_sv_GW and Xe_sv_GW at 900 eV": 31.24}, "error_in_%": {"Rh and Xe at 400 eV": 26.0, "Rh_pv and Xe at 400 eV": 39.7, "Rh_sv_GW and Xe_sv_GW at 900 eV": 3.2}}, {"distance_Å": 1.6, "all_electrons_eV": 19.31, "VASP_eV": {"Rh and Xe at 400 eV": 24.64, "Rh_pv and Xe at 400 eV": 26.41, "Rh_sv_GW and Xe_sv_GW at 900 eV": 19.57}, "error_in_%": {"Rh and Xe at 400 eV": 27.6, "Rh_pv and Xe at 400 eV": 36.8, "Rh_sv_GW and Xe_sv_GW at 900 eV": 1.4}}, {"distance_Å": 1.8, "all_electrons_eV": 7.362, "VASP_eV": {"Rh and Xe at 400 eV": 9.534, "Rh_pv and Xe at 400 eV": 9.75, "Rh_sv_GW and Xe_sv_GW at 900 eV": 7.323}, "error_in_%": {"Rh and Xe at 400 eV": 29.5, "Rh_pv and Xe at 400 eV": 32.4, "Rh_sv_GW and Xe_sv_GW at 900 eV": -0.5}}, {"distance_Å": 2.0, "all_electrons_eV": 2.232, "VASP_eV": {"Rh and Xe at 400 eV": 3.122, "Rh_pv and Xe at 400 eV": 3.132, "Rh_sv_GW and Xe_sv_GW at 900 eV": 2.191}}, {"distance_Å": 2.2, "all_electrons_eV": 0.202, "VASP_eV": {"Rh and Xe at 400 eV": 0.594, "Rh_pv and Xe at 400 eV": 0.592, "Rh_sv_GW and Xe_sv_GW at 900 eV": 0.18}}, {"distance_Å": 2.4, "all_electrons_eV": -0.448, "VASP_eV": {"Rh and Xe at 400 eV": -0.265, "Rh_pv and Xe at 400 eV": -0.264, "Rh_sv_GW and Xe_sv_GW at 900 eV": -0.459}}]}, "notes_on_the_results": {"doubts": ["CCSD(T) isn't given at 2.4 Å, where its two bases seem to have ended in unlike determinants."]}, "run_times": ["a free atom's levels in PySCF, in r²SCAN and then Hartree–Fock, to choose its frozen core, 2 runs (1 atoms): 4 to 23 s each on 16 vCPUs (AMD EPYC).", "all-electron runs of a free atom in PySCF: a search of its configurations in r²SCAN, and then LDA, PBE0, ωB97M-V, Hartree–Fock, MP2 and CCSD(T), 2 runs (1 atoms): 33 to 159 s each on 16 vCPUs (AMD EPYC, Intel Xeon).", "all-electron runs of the pair at each distance in PySCF: a search of its configurations in r²SCAN, and then LDA, PBE0, ωB97M-V, Hartree–Fock, MP2 and CCSD(T) (2 atoms): 7,915 s on 32 vCPUs (AMD EPYC).", "a search of the pair's configurations, in all-electron Hartree–Fock in PySCF (2 atoms): 3,653 s on 16 vCPUs (AMD EPYC).", "all-electron runs of a free atom in PySCF, from each high-spin filling of its s and d orbitals: r²SCAN, LDA, PBE0, ωB97M-V, Hartree–Fock, MP2 and CCSD(T) (1 atoms): 159 s on 16 vCPUs (AMD EPYC).", "all-electron r²SCAN single points without spin in PySCF, of the pair and its atoms (2 atoms): 204 s on 16 vCPUs (AMD EPYC)."]}